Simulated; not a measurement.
{"material": "amorphous SiO₂/largely crystalline HfO₂ with an oxide layer of 75% Dy and 25% Zr", "family": "dipole layers between amorphous silica and largely crystalline hafnia", "design": {"dopant": "Dy", "codopant": "Zr", "share": 25}, "added_cations_1e14_per_cm2": {"Dy": 5.44, "Zr": 1.81}, "method": "Learned potentials made this structure. NEP89 quenched the two films, and PET-MAD relaxed them, and then, with every mass set to 25 u, melted the middle of the stack at 5000 K, held it at 3200 K for 4.5 ps, cooled it to 1400 K in 9 ps and then to 100 K, and relaxed it. r²SCAN in our DFT code at 500 eV (PAW, Γ point, dipole correction) then relaxed it for up to 12 steps, towards 0.12 eV/Å. Atoms tagged 0 stayed where the potentials put them, and those tagged 2 moved as one body. The undoped stacks' and crystalline oxides' values were calculated beforehand in our DFT code, with the same PAW files. A threshold shift is the vacuum step of a blank, which is the same stack with a layer of HfO₂, less this stack's. The learned potential is poor for open 4f shells, so it melted Y in place of Dy, and only the DFT relaxation tells the two apart. There Dy is trivalent, with its 4f electrons held in the core, so their levels are left out of the gap.", "check_against_measurements": "This method missed its check: for six elements, differences between mean shifts were 0.32 V off, where 0.25 was allowed and predicting no change gives 0.44. That supports a large change's direction, and not its size. The other quantities are unchecked. Measured with Dy alone, in other stacks: about −0.25 V from a 1 nm cap, of which an unknown share reached the interface (Van Elshocht et al., Journal of Vacuum Science and Technology B 27, 209, 2009). No measured shift was compared for Zr.", "limits": "There is no silicon channel, gate metal or fixed charge, and the layer was put at the interface by hand. The potentials have no explicit long-range electrostatics. PET-MAD's energies favour large dipoles more than r²SCAN's do, so it probably exaggerates differences between layers. The slab's free faces can set its gap. The melt's height is fixed by an assumed volume for each oxide, which the added thickness mostly repeats.", "note": "This is one small glass. Its step scatters from glass to glass by 0.6 to 1.2 V, depending on the layer, so only the mean of many is a prediction. A state's shares are as our DFT code divides it among the atoms, and another division would give other shares.", "caution": "Some of these results are doubtful; see the notes after them.", "zero_of_the_shifts": "The blank only adds HfO₂ to HfO₂, which should shift nothing, yet its vacuum step lies 0.26 ± 0.05 V from that of the stack with no layer, for an unknown cause. So the zero of these shifts is unsure by about that much, and those from the blank were mostly more negative than the measured ones.", "threshold_shift_of_all_cells_V": {"mean": -0.361, "standard_error": 0.074, "cells": 127, "mean_from_the_stack_with_no_layer": -0.1}, "r2SCAN": {"vacuum_step_hafnia_less_silica_eV": -0.206, "slab_gap_eV": 4.416, "highest_filled_state_shares": {"O": 0.95, "Si": 0.0, "Hf": 0.04, "Dy": 0.0, "Zr": 0.0}, "lowest_empty_state_shares": {"O": 0.67, "Si": 0.2, "Hf": 0.06, "Dy": 0.05, "Zr": 0.02}, "threshold_shift_V": -1.634, "largest_force_left_eV_per_angstrom": 0.106, "dopants": {"Dy": {"effective_coordination_number": 5.51, "oxygen_bond_angstrom": 2.294, "share_of_its_oxygens_on_Si": 0.54, "share_of_its_oxygens_on_Hf": 0.5}, "Zr": {"effective_coordination_number": 5.43, "oxygen_bond_angstrom": 2.077, "share_of_its_oxygens_on_Si": 0.42, "share_of_its_oxygens_on_Hf": 0.67}}, "Si_O_Si_bridges": 40, "oxygens_on_one_Si": 16, "O_O_bonds": 0}, "structure_from_the_learned_potentials": {"cell_angstrom": [10.5, 10.5, 29.0], "elements": "O Si O Si O O Si Si O Si O Si O O O O Si O O O O Si Si O O O Si O O O O O Si O O O O Si O O O O Si O O Si Si Si O O O Si O O Si O O O O O O Si Si O O O O O Si Si Si Si O Hf O O Hf O O O Hf Hf O O O Hf O Hf O Hf O O Hf O O O O Hf O O O O O Hf Hf O O Hf Hf O O Hf Hf O Hf O O Hf O O O O O O O O Hf O Hf O Hf O O O O O O Hf O O O Hf Hf Hf O Dy O O O O O O Dy Dy O O Dy O Zr Zr O Dy O Dy O", "tags": "001110000111110001010111100110010101011101101011111100110110000000000011112222222112121111212222121111112121222222222121111222211122121211112111111111111111111111111", "positions_angstrom": [[10.264, 2.8, 5.342], [2.263, 7.018, 6.887], [4.604, 5.228, 12.517], [8.765, 1.794, 13.328], [4.102, 8.78, 9.81], [3.798, 2.827, 8.132], [10.419, 5.594, 7.382], [8.931, 3.667, 5.851], [3.517, 6.931, 5.884], [5.896, 9.528, 12.577], [4.177, 0.969, 9.901], [4.511, 2.547, 9.618], [8.084, 4.114, 10.899], [6.056, 9.985, 10.992], [2.628, 7.058, 8.467], [5.298, 7.05, 7.708], [6.586, 6.3, 8.3], [0.366, 9.213, 12.98], [7.691, 7.498, 8.365], [8.929, 6.568, 10.503], [1.378, 5.684, 6.704], [0.842, 0.208, 12.516], [2.283, 0.844, 16.476], [8.932, 2.204, 9.617], [0.736, 0.25, 10.882], [4.754, 1.205, 6.19], [3.985, 2.627, 6.527], [6.164, 2.599, 9.879], [2.266, 0.671, 13.107], [5.816, 10.239, 8.161], [1.142, 0.468, 5.973], [5.479, 0.069, 13.732], [9.658, 3.0, 8.412], [3.93, 3.619, 16.653], [2.437, 2.69, 5.979], [1.985, 4.64, 12.432], [10.167, 6.987, 8.159], [7.665, 5.638, 10.977], [3.749, 3.628, 10.58], [4.622, 8.431, 12.668], [7.506, 3.908, 5.065], [1.548, 8.321, 10.495], [5.066, 10.111, 9.697], [3.308, 9.922, 7.283], [10.385, 1.467, 12.993], [5.055, 7.336, 6.12], [0.585, 9.54, 9.855], [9.07, 7.532, 9.205], [6.451, 5.851, 9.862], [7.835, 1.725, 11.947], [9.572, 8.959, 9.765], [3.369, 4.858, 11.59], [1.452, 8.335, 6.379], [1.031, 9.946, 8.379], [2.948, 7.658, 9.899], [3.823, 1.101, 15.816], [5.306, 8.948, 5.897], [3.045, 6.367, 10.888], [7.305, 5.959, 12.483], [5.923, 6.235, 5.255], [10.247, 4.506, 8.565], [1.723, 9.815, 6.957], [6.281, 4.722, 5.826], [6.855, 5.044, 7.315], [4.933, 3.802, 5.898], [8.547, 2.899, 7.234], [9.44, 5.187, 6.161], [0.447, 2.175, 7.827], [0.943, 2.064, 6.258], [4.836, 10.209, 6.855], [4.541, 2.64, 15.534], [7.668, 2.6, 10.587], [2.106, 5.449, 17.963], [1.65, 6.856, 16.223], [0.555, 6.503, 23.872], [0.55, 8.944, 23.933], [9.304, 2.557, 23.511], [2.3, 6.552, 21.913], [4.05, 6.502, 23.87], [2.301, 1.304, 21.929], [2.3, 7.798, 23.502], [9.273, 4.905, 14.956], [4.339, 2.512, 19.626], [9.301, 9.277, 22.12], [7.856, 5.747, 16.087], [5.803, 2.556, 23.511], [7.872, 8.83, 16.101], [5.901, 1.155, 19.754], [9.323, 3.454, 16.366], [2.418, 1.319, 19.819], [5.798, 6.556, 21.912], [3.89, 5.342, 20.205], [0.554, 5.139, 22.395], [2.301, 4.022, 22.114], [7.552, 8.945, 23.935], [0.552, 3.701, 23.93], [7.542, 0.05, 20.36], [9.301, 7.8, 23.503], [5.671, 0.169, 18.054], [0.303, 7.84, 19.216], [10.466, 7.884, 16.128], [7.52, 5.522, 20.223], [4.022, 0.001, 20.211], [9.388, 6.345, 19.762], [4.052, 10.391, 22.411], [0.606, 0.45, 20.249], [9.304, 6.552, 21.916], [2.142, 6.798, 19.6], [7.553, 10.392, 22.413], [5.803, 4.027, 22.116], [7.553, 1.259, 23.888], [2.302, 2.554, 23.511], [0.552, 10.391, 22.412], [9.305, 4.022, 22.112], [7.555, 5.139, 22.393], [0.555, 1.257, 23.888], [4.05, 8.943, 23.932], [9.195, 1.186, 19.692], [4.053, 1.257, 23.887], [5.672, 5.103, 18.27], [2.002, 2.998, 18.82], [0.662, 5.492, 20.346], [7.35, 2.371, 19.194], [5.803, 9.281, 22.124], [7.555, 3.702, 23.926], [5.802, 1.308, 21.929], [5.801, 7.799, 23.502], [3.886, 7.828, 19.891], [9.61, 8.709, 17.743], [9.269, 0.072, 18.057], [4.051, 5.138, 22.394], [2.301, 9.277, 22.12], [8.257, 7.509, 18.448], [9.302, 1.303, 21.93], [4.935, 9.012, 16.2], [7.55, 6.504, 23.866], [2.586, 7.916, 17.687], [0.518, 3.772, 17.54], [0.783, 5.008, 15.612], [3.879, 3.043, 14.132], [4.051, 3.7, 23.927], [3.785, 4.075, 18.529], [6.643, 7.333, 16.632], [5.612, 6.441, 19.789], [8.335, 0.577, 14.314], [6.467, 0.25, 15.843], [2.4, 7.392, 14.457], [5.771, 7.828, 18.363], [8.896, 3.361, 13.744], [2.612, 0.367, 18.014], [5.538, 6.621, 15.148], [1.44, 2.212, 16.178], [9.07, 8.71, 14.207], [7.789, 4.018, 17.845], [1.772, 10.054, 15.701], [9.888, 2.803, 18.865], [1.833, 2.825, 13.919], [7.126, 8.571, 13.069], [4.183, 9.186, 18.276], [5.646, 6.712, 13.255], [9.871, 6.57, 13.734], [3.499, 9.557, 14.465], [9.686, 5.244, 18.169], [1.18, 6.934, 12.709], [6.113, 2.415, 15.796]]}, "structure_after_r2SCAN": {"cell_angstrom": [10.5, 10.5, 29.0], "elements": "O Si O Si O O Si Si O Si O Si O O O O Si O O O O Si Si O O O Si O O O O O Si O O O O Si O O O O Si O O Si Si Si O O O Si O O Si O O O O O O Si Si O O O O O Si Si Si Si O Hf O O Hf O O O Hf Hf O O O Hf O Hf O Hf O O Hf O O O O Hf O O O O O Hf Hf O O Hf Hf O O Hf Hf O Hf O O Hf O O O O O O O O Hf O Hf O Hf O O O O O O Hf O O O Hf Hf Hf O Dy O O O O O O Dy Dy O O Dy O Zr Zr O Dy O Dy O", "tags": "001110000111110001010111100110010101011101101011111100110110000000000011112222222112121111212222121111112121222222222121111222211122121211112111111111111111111111111", "positions_angstrom": [[10.264, 2.8, 5.342], [2.263, 7.018, 6.887], [4.546, 5.313, 12.496], [8.709, 1.956, 13.215], [4.061, 8.861, 9.759], [3.798, 2.827, 8.132], [10.419, 5.594, 7.382], [8.931, 3.667, 5.851], [3.517, 6.931, 5.884], [5.817, 9.573, 12.471], [4.18, 1.019, 9.911], [4.482, 2.603, 9.627], [8.117, 4.188, 10.754], [6.085, 10.004, 10.902], [2.628, 7.058, 8.467], [5.298, 7.05, 7.708], [6.586, 6.3, 8.3], [0.266, 9.36, 12.812], [7.691, 7.498, 8.365], [8.898, 6.634, 10.529], [1.378, 5.684, 6.704], [0.776, 0.337, 12.375], [2.093, 1.178, 16.2], [8.906, 2.2, 9.595], [0.702, 0.37, 10.743], [4.754, 1.205, 6.19], [3.985, 2.627, 6.527], [6.135, 2.694, 9.806], [2.181, 0.846, 12.938], [5.816, 10.239, 8.161], [1.142, 0.468, 5.973], [5.396, 0.185, 13.542], [9.658, 3.0, 8.412], [3.941, 3.915, 16.368], [2.437, 2.69, 5.979], [1.837, 4.83, 12.257], [10.167, 6.987, 8.159], [7.646, 5.68, 10.996], [3.711, 3.701, 10.559], [4.538, 8.504, 12.547], [7.506, 3.908, 5.065], [1.525, 8.373, 10.468], [5.052, 10.162, 9.667], [3.308, 9.922, 7.283], [10.282, 1.571, 12.799], [5.055, 7.336, 6.12], [0.548, 9.581, 9.835], [9.064, 7.549, 9.202], [6.427, 5.91, 9.882], [7.716, 1.87, 11.898], [9.544, 8.993, 9.73], [3.314, 4.944, 11.564], [1.452, 8.335, 6.379], [1.031, 9.946, 8.379], [2.942, 7.721, 9.874], [3.637, 1.394, 15.552], [5.306, 8.948, 5.897], [3.093, 6.46, 10.851], [7.288, 5.885, 12.535], [5.923, 6.235, 5.255], [10.247, 4.506, 8.565], [1.723, 9.815, 6.957], [6.281, 4.722, 5.826], [6.855, 5.044, 7.315], [4.933, 3.802, 5.898], [8.547, 2.899, 7.234], [9.44, 5.187, 6.161], [0.447, 2.175, 7.827], [0.943, 2.064, 6.258], [4.836, 10.209, 6.855], [4.336, 2.911, 15.158], [7.629, 2.683, 10.51], [1.966, 5.872, 17.641], [1.446, 7.233, 16.014], [0.396, 7.022, 23.558], [0.391, 9.464, 23.62], [9.146, 3.076, 23.197], [2.142, 7.071, 21.6], [3.892, 7.021, 23.557], [2.143, 1.824, 21.616], [2.142, 8.317, 23.189], [9.039, 5.229, 14.662], [4.186, 3.041, 19.316], [9.142, 9.796, 21.807], [7.657, 6.221, 15.706], [5.645, 3.076, 23.198], [7.687, 9.147, 15.939], [5.734, 1.662, 19.428], [9.065, 3.898, 16.167], [2.258, 1.821, 19.511], [5.64, 7.075, 21.599], [3.767, 5.835, 19.852], [0.395, 5.658, 22.082], [2.143, 4.542, 21.8], [7.394, 9.464, 23.622], [0.394, 4.22, 23.616], [7.373, 0.565, 20.045], [9.143, 8.32, 23.19], [5.457, 0.678, 17.74], [0.141, 8.306, 18.882], [10.272, 8.276, 15.894], [7.364, 5.941, 19.896], [3.862, 0.514, 19.91], [9.256, 6.825, 19.484], [3.893, 10.91, 22.098], [0.444, 0.964, 19.941], [9.146, 7.072, 21.603], [1.989, 7.275, 19.305], [7.394, 10.912, 22.1], [5.645, 4.546, 21.803], [7.394, 1.778, 23.575], [2.144, 3.073, 23.198], [0.393, 10.91, 22.099], [9.147, 4.542, 21.798], [7.397, 5.658, 22.079], [0.397, 1.776, 23.574], [3.891, 9.462, 23.618], [9.031, 1.672, 19.38], [3.894, 1.776, 23.573], [5.545, 5.832, 17.828], [1.871, 3.47, 18.462], [0.537, 5.97, 20.035], [7.17, 2.847, 18.81], [5.644, 9.8, 21.81], [7.397, 4.221, 23.613], [5.644, 1.828, 21.616], [5.642, 8.318, 23.189], [3.702, 8.335, 19.648], [9.331, 9.15, 17.449], [9.113, 0.54, 17.76], [3.893, 5.658, 22.081], [2.142, 9.796, 21.807], [8.054, 7.938, 18.267], [9.144, 1.822, 21.617], [4.822, 9.32, 15.995], [7.392, 7.023, 23.553], [2.462, 8.325, 17.411], [0.324, 4.218, 17.266], [0.559, 5.372, 15.36], [3.497, 3.299, 13.854], [3.893, 4.219, 23.614], [3.637, 4.556, 18.161], [6.314, 7.692, 16.463], [5.462, 6.989, 19.51], [8.277, 0.773, 14.22], [6.338, 0.583, 15.611], [2.255, 7.682, 14.273], [5.673, 8.471, 18.23], [9.016, 3.516, 13.564], [2.406, 0.784, 17.757], [5.159, 6.878, 15.05], [1.232, 2.54, 15.912], [8.958, 8.889, 14.078], [7.653, 4.614, 17.677], [1.604, 10.357, 15.466], [9.705, 3.353, 18.664], [1.443, 3.077, 13.701], [7.019, 8.594, 12.979], [4.001, 9.665, 18.046], [5.58, 6.805, 13.215], [9.749, 6.84, 13.509], [3.371, 9.782, 14.271], [9.58, 5.77, 17.851], [1.095, 7.104, 12.55], [5.914, 2.664, 15.169]]}, "notes_on_the_results": {"known_limit": "Where our DFT code holds a lanthanide's 4f shell in the core, it uses pslibrary's PAW files with an added f projector. That projector was set by agreement with VASP, so a repeat in VASP isn't wholly independent. "}, "run_times": ["melt and quench of 2 cells with the learned potential PET-MAD, 64 runs (165 atoms): 3,005 to 5,240 s each on 4 vCPUs (AMD EPYC).", "r²SCAN relaxation in our DFT code, 128 runs (165 atoms): 149 to 958 s each on 16 vCPUs (AMD EPYC, Intel Xeon).", "HSE06 single point in our DFT code, 4 runs (165 atoms): 611 to 1,019 s each on 16 vCPUs (AMD EPYC, Intel Xeon)."]}